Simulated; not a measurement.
{"formula": "RaTl3", "space_group": "P6_3/mmc", "property": "relaxed structure and formation energy", "method": {"name": "r²SCAN", "program": "our DFT code", "known_error": "On alloys and other crystals with few anions or none in our tests, it missed measured formation enthalpies by 0.05 eV per atom and volumes by 1.5% on average."}, "notes": ["A learned potential took the relaxation's first steps, and DFT finished it. No distortion of lower symmetry was looked for, except any that an order of spins or orbitals brings, so the crystal may be unstable against one.", "The values with spin–orbit coupling rest on a further run, with no atom moved. All the others leave it out. In our tests on six compounds, our DFT code and VASP differed by 0.01 eV per atom on average in the coupling's effect on the formation energy.", "The hull is built from a list of measured and predicted phases of these elements, in the same method. Most of those were relaxed by a learned potential and then loosely by DFT, which in a few left the potential's cell as it was.", "Without spin–orbit coupling, which lowers free atoms of Tl, Pb, Bi and Po, the cohesive energy is too high.", "The states at the Fermi level are averaged over about 0.1 eV.", "The formation energy is relative to bcc Ra and hcp Tl.", "Rough estimates, from structures that learned potentials relaxed, put some other structures of this formula higher, and DFT didn't calculate them.", "Nearly all the compounds of Ra from which the hull is built are copies of like elements' compounds, so a missing competing phase is likelier than usual.", "Radium has no stable isotope, so this crystal is radioactive."], "structure": {"cell": {"a": 7.972, "c": 5.188}, "sites": [["Ra", "2c", "1/3", "2/3", 0.25], ["Tl", "6h", 0.8581, 0.7162, 0.25]], "relaxed_in": "r²SCAN", "before_relaxation": {"source": "a guess, made by putting other elements into another crystal's structure, with its cell estimated from like compounds, by learned potentials and a fit to DFT's volumes", "space_group": "P6_3/mmc", "cell": {"a": 7.775, "c": 5.374}, "sites": [["Ra", "2c", "1/3", "2/3", 0.25], ["Tl", "6h", 0.8567, 0.7134, 0.25]]}}, "values": {"formation_energy_eV_per_atom": -0.328, "energy_above_hull_meV_per_atom": 12, "cohesive_energy_eV_per_atom": 2.26, "band_gap_eV": 0.0, "states_at_fermi_level_per_eV_per_atom": 0.55, "unenhanced_sommerfeld_coefficient_mJ_per_K2_per_mol_of_atoms": 1.29, "density_g_per_cm3": 9.76, "volume_Å3_per_atom": 35.7, "magnetic_order": "none", "formation_energy_with_spin_orbit_eV_per_atom": -0.374, "band_gap_with_spin_orbit_eV": 0.0, "states_at_fermi_level_with_spin_orbit_per_eV_per_atom": 0.61, "dimensions_of_bonding": 3, "is_polar": false, "nearest_neighbours_Å": {"Tl–Tl": 3.25, "Ra–Tl": 3.7}, "neighbours": {"Ra": "12 Tl (6 at 3.70 and 6 at 4.00 Å) [distorted anticuboctahedron]", "Tl": "6 Tl (4 at 3.25 and 2 at 3.39 Å) and 4 Ra (2 at 3.70 and 2 at 4.00 Å)"}, "lowest_mixture_of_other_formulas": [{"formula": "Ra3Tl11", "space_group": "Immm", "share_of_atoms": 0.7, "formation_energy_eV_per_atom": -0.304, "structure_is_by_analogy": true}, {"formula": "RaTl2", "space_group": "Imma", "share_of_atoms": 0.3, "formation_energy_eV_per_atom": -0.426, "structure_is_by_analogy": true}], "energy_above_that_mixture_meV_per_atom": 12}, "notes_on_the_results": {"notes": ["The relaxed crystal is itself among the listed phases, one built by analogy with a form of BaTl₃.", "No moments survive from a start with parallel spins."]}, "run_times": {"relaxation_and_ground_state": ["The learned potential PET-MAD, first guess at the structure, which DFT may not use (8 atoms): 16 s on 4 vCPUs (AMD EPYC).", "Our DFT code, r²SCAN single point, 3 runs (8 atoms): from 9 s (175 k-points, light settings) to 31 s (175 k-points, spin-polarised, light settings) on 4 vCPUs (Intel Xeon), summing to 67 s.", "Our DFT code, r²SCAN relaxation (8 atoms, 175 k-points, 6 steps): 94 s on 4 vCPUs (Intel Xeon).", "Our DFT code, r²SCAN relaxation (8 atoms, 490 k-points, 6 steps): 57 s on 16 vCPUs (Intel Xeon).", "Our DFT code, r²SCAN single point with band energies (8 atoms, 200 k-points, bands at 104 k-points): 12 s on 16 vCPUs (Intel Xeon).", "Our DFT code, r²SCAN single point with density of states (8 atoms, 96 k-points, 768-point k-mesh for the density of states): 36 s on 4 vCPUs (Intel Xeon).", "Our DFT code, r²SCAN+SOC single point with density of states (8 atoms, 96 k-points, 768-point k-mesh for the density of states): 2.1 min on 16 vCPUs (Intel Xeon).", "Together these used 66 vCPU-minutes."]}}